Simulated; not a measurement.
{"formula": "Ba5Pd6", "space_group": "Cmmm", "property": "orbital make-up of the electronic states", "method": {"name": "r²SCAN, with Löwdin's projections of the states", "program": "our DFT code", "known_error": "In our tests on 61 crystals, our DFT code and VASP agreed within 0.05 eV on a centre and 1 point on a share nine times in ten, but another choice of orbitals often changes a share by 10 to 60% of itself, and typically moves a centre by 0.1 eV, or by 0.3 for an early metal's d and 0.7 for a metal's p."}, "notes": ["Our DFT code projects the states on free atoms' orbitals, made orthogonal by Löwdin's method, and our own script averages over energy, so counts and shares are approximate.", "A shell's centre is the mean energy of the middle 80% of its filled states, over all its element's atoms, and its marks are the means around their 10% and 90% points. Its count includes its share of the bonds, so a formally empty shell has one too.", "Energies are from the Fermi level, and states are counted down to −12 eV, or −17 for Ba 5p. A shell may have gaps between its marks, so its centre is a mean and needn't be a level. Weight in a distant band can pull a mark far out, and the centre too.", "Densities of states are of both spins, and are converged to about 5%, except beside narrow peaks and in dips. Those at the Fermi level are averaged over about 0.1 eV, so beside a steep edge they take in its tail.", "The rest of the states lies in shells that aren't named, such as most elements' outer s, or in no orbital, as between the atoms. Most metals' empty p shells aren't projected on, so their neighbours' counts and shares take in part of that weight.", "The empty d shell of Ba is projected on for the shares, and not for the counts.", "The d shell of Ba is wide enough to take in part of the neighbours' states, so its weight at the Fermi level can be too high.", "These states are calculated without spin–orbit coupling, which would split Ba 5p."], "structure": {"cell": {"a": 4.632, "b": 31.028, "c": 4.483}, "sites": [["Ba", "2a", 0, 0, 0], ["Ba", "4i", 0, 0.3871, 0], ["Ba", "4j", 0, 0.1971, 0.5], ["Pd", "4i", 0, 0.2758, 0], ["Pd", "4j", 0, 0.087, 0.5], ["Pd", "4j", 0, 0.4579, 0.5]], "relaxed_in": "r²SCAN", "starting_structure": "a calculated one from the Alexandria database"}, "values": {"filled_shells": {"Ba 5p": {"electrons_per_atom": 6.0, "centre_eV": -13.65, "lower_mark_eV": -14.0, "upper_mark_eV": -13.4}, "Pd 4d": {"electrons_per_atom": 9.6, "centre_eV": -2.39, "lower_mark_eV": -3.3, "upper_mark_eV": -1.3}}, "states_at_the_fermi_level_per_eV_per_atom": 0.17, "mean_states_per_eV_per_atom_in_ranges_from_the_fermi_level": {"−1.5 to 0 eV": 0.77, "−0.3 to 0 eV": 0.34, "0 to 0.3 eV": 0.17, "0 to 1.5 eV": 0.54}, "shares_at_the_fermi_level_percent": {"Ba 5d": 41, "Pd 4d": 22, "the rest": 36}, "states_at_the_fermi_level_per_eV_per_atom_of_its_element": {"Ba 5d": 0.15, "Pd 4d": 0.069}}, "ground_state": {"method": "r²SCAN", "program": "our DFT code", "energy_above_hull_meV_per_atom": 38, "magnetic_order": "none"}, "notes_on_the_results": {"notes": ["Within 1.5 eV of the Fermi level the density of states, per eV and atom and averaged over about 0.1 eV, is highest (1.81) at −1.40 eV. Within 1.5 eV of the Fermi level it is lowest (0.14) at +0.05 eV."]}, "run_times": {"this_property": ["Our DFT code, r²SCAN single point with density of states, 2 runs (11 atoms, 8×8×8 k-mesh, 2,940-point k-mesh for the density of states): 95 s each on 16 vCPUs (AMD EPYC).", "Of these, the runs added for the analysis of the shells (methods run: r²SCAN) used 25 vCPU-minutes.", "Of these, the runs added for the analysis of the Fermi level (methods run: r²SCAN) used 25 vCPU-minutes.", "A calculation may also rest on runs that weren't added for it."]}}